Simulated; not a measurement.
{"formula": "Sr2Zn5Ga3", "space_group": "P-4m2", "property": "relaxed structure and formation energy", "method": {"name": "r²SCAN", "program": "dft", "known_error": "On alloys and other crystals with few anions or none in our tests, it missed measured formation enthalpies by 0.05 eV per atom and volumes by 1.5% on average. Its competing phases and elements may have used any of our builds. Put on one zero, their energies agreed within 0.13 meV per atom in nine of ten, but about one magnetic run in fifty ended in another state."}, "notes": ["A learned potential took the relaxation's first steps, and DFT finished it. No distortion of lower symmetry was looked for, except any that an order of spins or orbitals brings, so the crystal may be unstable against one.", "The hull is built from a list of measured and predicted phases of these elements, in the same method. Most of those were relaxed by a learned potential and then loosely by DFT, which in a few left the potential's cell as it was.", "The states at the Fermi level are averaged over about 0.1 eV.", "A label such as Zn1 counts that element's sites, in the structure's order.", "The formation energy is relative to fcc Sr (ferromagnetic in r²SCAN, unlike the real metal; the moments lower that metal by about 8 meV per Sr atom), hcp Zn and α-Ga.", "Our list of phases has no other structure of this formula, so none was compared."], "values": {"formation_energy_eV_per_atom": -0.351, "energy_above_hull_meV_per_atom": 45, "cohesive_energy_eV_per_atom": 2.3, "band_gap_eV": 0.0, "states_at_fermi_level_per_eV_per_atom": 0.43, "unenhanced_sommerfeld_coefficient_mJ_per_K2_per_mol_of_atoms": 1.01, "density_g_per_cm3": 5.86, "volume_Å3_per_atom": 20.16, "magnetic_order": "none", "dimensions_of_bonding": 3, "is_polar": false, "nearest_neighbours_Å": {"Zn–Ga": 2.55, "Zn–Zn": 2.55, "Ga–Ga": 2.61, "Sr–Ga": 3.31}, "neighbours": {"Sr": "6 Ga (4 at 3.31 and 2 at 3.45 Å) and 10 Zn (4 at 3.35, 4 at 3.43 and 2 at 3.45 Å)", "Zn1 and Zn2": "8 Zn (4 at 2.55 and 4 at 3.08 Å) and 4 Sr at 3.43 Å [distorted cuboctahedron]", "Zn3": "8 Ga (4 at 2.61 and 4 at 3.08 Å) and 4 Sr at 3.45 Å [distorted cuboctahedron]", "Zn4": "1 Ga at 2.55 Å, 4 Zn at 2.55 Å and 4 Sr at 3.35 Å", "Ga1": "4 Ga at 2.61 Å, 4 Zn at 3.08 Å and 4 Sr at 3.45 Å [distorted cuboctahedron]", "Ga2": "3 Zn (1 at 2.55 and 2 at 2.61 Å), 2 Ga at 2.61 Å and 4 Sr at 3.31 Å"}, "lowest_mixture_of_other_formulas": [{"formula": "SrGa2", "space_group": "P6/mmm", "share_of_atoms": 0.45, "formation_energy_eV_per_atom": -0.602, "structure_is_from": "the Materials Project"}, {"formula": "Sr4Zn51", "space_group": "R-3", "share_of_atoms": 0.444, "formation_energy_eV_per_atom": -0.219, "structure_is_from": "the Materials Project"}, {"formula": "SrZn5", "space_group": "Pnma", "share_of_atoms": 0.106, "formation_energy_eV_per_atom": -0.26, "structure_is_from": "the Materials Project"}], "energy_above_that_mixture_meV_per_atom": 45}, "structure": {"cell": {"a": 4.35, "c": 10.655}, "sites": [["Sr", "2g", 0, 0.5, 0.2489], ["Zn", "1a", 0, 0, 0], ["Zn", "1b", 0.5, 0.5, 0], ["Zn", "1c", 0.5, 0.5, 0.5], ["Zn", "2g", 0, 0.5, 0.8752], ["Ga", "1d", 0, 0, 0.5], ["Ga", "2g", 0, 0.5, 0.636]], "relaxed_in": "r²SCAN", "before_relaxation": {"source": "a calculated one from the Alexandria database", "space_group": "P-4m2", "cell": {"a": 4.431, "c": 10.673}, "sites": [["Sr", "2g", 0, 0.5, 0.2497], ["Zn", "1a", 0, 0, 0], ["Zn", "1b", 0.5, 0.5, 0], ["Zn", "1c", 0.5, 0.5, 0.5], ["Zn", "2g", 0, 0.5, 0.875], ["Ga", "1d", 0, 0, 0.5], ["Ga", "2g", 0, 0.5, 0.6362]]}}, "notes_on_the_results": {"notes": ["The relaxed crystal is itself among the listed phases, one from Alexandria.", "No lower state came from starting with parallel spins."]}, "run_times": {"relaxation_and_ground_state": ["The learned potential PET-MAD, first guess at the structure, which DFT may not use (10 atoms): 17 s on 4 vCPUs (AMD EPYC).", "r²SCAN single point, 5 runs (10 atoms): from 13 s (192 k-points, light settings) to 26 s (432 k-points) on 4 vCPUs (AMD EPYC), summing to 1.7 min.", "r²SCAN relaxation (10 atoms, 196 k-points, 5 steps): 8 s on 16 vCPUs (AMD EPYC).", "r²SCAN single point with band energies (10 atoms, 256 k-points, bands at 121 k-points): 17 s on 16 vCPUs (AMD EPYC).", "Together these used 14 vCPU-minutes."]}}